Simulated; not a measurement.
{"formula": "BaVO2(PO4)", "space_group": "P2_1/c", "property": "lattice thermal conductivity", "of": {"temperature_K": 600}, "method": {"name": "the phonons' Boltzmann equation with three-phonon, four-phonon and isotope scattering, and wave-like tunnelling between branches, on forces from r²SCAN", "program": "The DFT code, phono3py 4.13 and FourPhonon 1.3, with our own scripts for the force constants", "known_error": "In our test of r²SCAN near 300 K on 7 crystals with such strongly damped phonons, it was typically a factor of 1.4 from the measured value, and mostly too low."}, "notes": ["The conductivity is a mean over directions, for the perfect lattice as it is at 0 K, whether or not that survives to this temperature.", "The force constants were fitted to the forces in 70 randomly displaced supercells, with Born charges found by perturbation theory with r²SCAN.", "The strongest bonds set the cubic forces' share, which says little of a loosely held atom.", "The carriers' medians are weighted by the heat that each mode carries, and that of the free path needn't be the product of the other two. These medians follow whichever modes still carry the heat, so more scattering can raise them.", "Branches are counted from the lowest at each wavevector.", "The phonons' mesh has 175 wavevectors, and a listed mode's share of the heat is that of all its equivalent wavevectors together. The modes nearest Γ also stand for the longer waves that the mesh misses, so their shares, and those of the lowest frequencies, depend on the mesh. The four-phonon rates are sampled at random, so the lifetime and share of a mode that is scattered mostly that way can be far off.", "Tunnelling between branches is in the conductivity, and is left out of the shares of the heat and of the medians.", "Wavevectors q are in the reciprocal axes of the conventional cell.", "The remaining notes are on the crystal's structure and ground state.", "In our tests on thirteen oxides of pentavalent V, the gap in r²SCAN was from 13% narrower than the measured one to 30% wider, and more often wider."], "caution": "Some of these results are doubtful; see the notes after them.", "structure": {"cell": {"a": 5.704, "b": 10.027, "c": 8.69, "beta": 91.11}, "sites": [["Ba", "4e", 0.1497, 0.1903, 0.0865], ["V", "4e", 0.3442, 0.5875, 0.0849], ["P", "4e", 0.3474, 0.6163, 0.7201], ["O", "4e", 0.0975, 0.6296, 0.1601], ["O", "4e", 0.1289, 0.5859, 0.6255], ["O", "4e", 0.2845, 0.6689, 0.884], ["O", "4e", 0.311, 0.0675, 0.516], ["O", "4e", 0.4862, 0.0181, 0.2339], ["O", "4e", 0.4936, 0.2238, 0.8515]], "relaxed_in": "r²SCAN", "starting_structure": "a measured one from the Crystallography Open Database"}, "values": {"conductivity_W_per_m_K": 1.1, "conductivity_by_axis_W_per_m_K": {"a": 0.86, "b": 1.2, "c": 1.3}, "isotopically_pure_conductivity_W_per_m_K": 1.2, "conductivity_in_100_nm_grains_W_per_m_K": 1.1, "conductivity_by_axis_within_one_100_nm_grain_W_per_m_K": {"a": 0.78, "b": 1.2, "c": 1.2}, "frequency_below_which_heat_is_carried_in_100_nm_grains_cm-1": {"50%": 48, "90%": 280}, "percent_of_heat_by_the_lowest_three_branches_in_100_nm_grains": 63, "lattice_thermal_diffusivity_mm2_per_s": 0.43, "isochoric_heat_capacity_MJ_per_m3_K": 2.65, "heat_carriers": {"median_free_path_nm": 7.9, "median_speed_km_per_s": 2.4, "median_lifetime_ps": 3.2, "percent_of_heat_capacity_that_carries_half_the_heat": 0.53}, "frequency_below_which_heat_is_carried_cm-1": {"50%": 45, "90%": 249}, "percent_of_heat_by_frequency_cm-1": {"0 to 100": 80, "100 to 200": 8, "200 to 300": 4, "300 to 400": 2, "400 to 500": 1, "500 to 600": 1, "over 600": 5}, "percent_of_heat_by_branch": {"1": 27, "2": 22, "3": 18, "4": 4, "5": 2, "6": 1, "7 to 108": 26}, "modes_that_carry_the_most_heat": [{"branch": 3, "at": "q = (1/7, 0, 0)", "equivalent_wavevectors": 2, "frequency_cm-1": 36, "speed_km_per_s": 4.1, "lifetime_ps": 9.2, "percent_of_heat": 4.7}, {"branch": 3, "at": "q = (0, 0, 1/5)", "equivalent_wavevectors": 2, "frequency_cm-1": 42, "speed_km_per_s": 5.2, "lifetime_ps": 6.2, "percent_of_heat": 4.5}, {"branch": 1, "at": "q = (0, 0, 1/5)", "equivalent_wavevectors": 2, "frequency_cm-1": 24, "speed_km_per_s": 3.1, "lifetime_ps": 11, "percent_of_heat": 2.9}, {"branch": 1, "at": "q = (0, 1/5, 0)", "equivalent_wavevectors": 2, "frequency_cm-1": 17, "speed_km_per_s": 2.7, "lifetime_ps": 16, "percent_of_heat": 2.5}, {"branch": 3, "at": "q = (0, 1/5, 0)", "equivalent_wavevectors": 2, "frequency_cm-1": 38, "speed_km_per_s": 5.0, "lifetime_ps": 4.3, "percent_of_heat": 2.3}, {"branch": 1, "at": "q = (1/7, 1/5, 0)", "equivalent_wavevectors": 4, "frequency_cm-1": 28, "speed_km_per_s": 2.7, "lifetime_ps": 7.1, "percent_of_heat": 2.3}, {"branch": 2, "at": "q = (0, 1/5, 1/5)", "equivalent_wavevectors": 4, "frequency_cm-1": 32, "speed_km_per_s": 3.0, "lifetime_ps": 5.5, "percent_of_heat": 2.2}, {"branch": 2, "at": "q = (1/7, 1/5, 0)", "equivalent_wavevectors": 4, "frequency_cm-1": 32, "speed_km_per_s": 2.9, "lifetime_ps": 5.5, "percent_of_heat": 2.1}], "heat_capacity_weighted_anharmonic_linewidth_percent_of_frequency": 5.6, "cubic_forces_at_classical_thermal_displacements_percent_of_harmonic": 20, "four_phonon_percent_of_heat_carrying_phonons_scattering": 20, "tunnelling_percent_of_conductivity": 41}, "ground_state": {"method": "r²SCAN", "program": "dft", "energy_above_hull_meV_per_atom": 0, "magnetic_order": "none"}, "notes_on_the_results": {"notes": ["The conductivity would be 18% higher without four-phonon scattering, and unchanged in the relaxation-time approximation.", "Our own correction for the longest sound waves, which phono3py's mesh samples poorly, gives 10% of the conductivity.", "The grains' walls are taken to scatter every phonon. The conductivity in grains includes 0.47 W/(m K) of tunnelling, which was calculated again with the walls' scattering added to the modes' widths. The values by axis within one grain include tunnelling.", "Tunnelling isn't calculated again for the mean values without four-phonon scattering and with one isotope of each element, but is held at 0.47 W/(m K).", "By the fitted force constants, the lowest optical mode at Γ is 52 cm⁻¹, with 66% of its kinetic energy on Ba and 22% on O; and the lowest mode of the waves that double the cell, at q = (0, 1/2, 0), is 42 cm⁻¹, with 57% of its kinetic energy on Ba, 24% on O and 11% on V. A mode can be low because its atoms are heavy, so these shares needn't show which atom is held most loosely.", "At 600 K its phonons are strongly damped. Heat then also shifts their frequencies, which is left out, and can change the value by a third or more.", "A separate calculation of its harmonic spectrum, by frozen waves, found no imaginary mode at its own wavevectors."]}, "run_times": {"this_property": ["Drawing of randomly displaced supercells: 5 s on 4 vCPUs (AMD EPYC).", "r²SCAN single point, 74 runs: from 13 s (108 atoms, 3 k-points) to 42 s (180 atoms, 4 k-points) on 16 vCPUs, summing to 30 min.", "r²SCAN DFPT permittivity and Born charges with their ground state (36 atoms, 36 k-points, further k-points of its own for the field's response): 35 s on 16 vCPUs (AMD EPYC).", "phono3py and FourPhonon, phonon Boltzmann transport with three-phonon scattering and randomly sampled four-phonon processes, after a fit of force constants to given forces (36 atoms, 175 three-phonon q-points): 21 min on 16 vCPUs (AMD EPYC).", "Together these used 14 vCPU-hours."]}}